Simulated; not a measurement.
{"formula": "NiPt2Zn", "space_group": "Pmmm", "property": "plasma frequency and Fermi velocity", "method": {"name": "r²SCAN", "program": "The DFT code and BoltzTraP2 26.3.1", "known_error": "In our tests on 28 metals, its plasma frequencies missed the measured ones by 13% in the median and were mostly too high, most of all in the magnets Fe and FeSn, at 1.7 and 2.6 times the measured."}, "notes": ["BoltzTraP2 interpolated the bands from 2160 irreducible k-points. The sums over the Fermi surface are at 300 K, without spin–orbit coupling. The plasma frequency is Drude's, unscreened. All electrons are taken to have one mean free path λ, which isn't calculated. Correlations that make electrons heavier are left out.", "These are the figures of the magnetic order that is given, and can change much with that order.", "The remaining notes are on the crystal's structure and ground state.", "r²SCAN can give a metal moments that are too large, or that the real one lacks, and can choose the wrong order."], "caution": "The crystal's structure or ground state is in some doubt; see the notes after the results.", "values": {"plasma_frequency_eV": 4.35, "rms_fermi_velocity_1e5_m_per_s": 5.18, "resistivity_times_mean_free_path_1e-16_ohm_m2": 15.5, "lowest_plasma_frequency_eV": 3.97, "highest_plasma_frequency_eV": 4.66, "resistivity_times_mean_free_path_along_best_axis_1e-16_ohm_m2": 12.9, "resistivity_times_mean_free_path_along_worst_axis_1e-16_ohm_m2": 18.1}, "structure": {"cell": {"a": 2.793, "b": 3.543, "c": 5.531}, "sites": [["Ni", "1a", 0, 0, 0], ["Pt", "2t", 0.5, 0.5, 0.2458], ["Zn", "1c", 0, 0, 0.5]], "relaxed_in": "r²SCAN", "starting_structure": "a calculated one from the Alexandria database"}, "ground_state": {"method": "r²SCAN", "program": "dft", "energy_above_hull_meV_per_atom": 22, "magnetic_order": "antiferromagnetic", "kind_of_order_is_decided_in_this_method": false}, "notes_on_the_results": {"notes": ["The plasma frequency is 4.66 eV along a, 4.40 along c and 3.97 along b, with a root mean square of 4.35. On their own k-mesh, these sums have 0.37 states per eV and atom at the Fermi level.", "The resistivity times λ is 12.9 × 10⁻¹⁶ Ω m² along a, 16.7 along c and 18.1 along b, with a harmonic mean of 15.5.", "The remaining notes are on the crystal's structure and ground state.", "Another structure of this formula, one from Alexandria in space group Cmmm, lies 16 meV per atom below the crystal.", "The magnetic order is undecided, since the lowest states are too close to rank with confidence."]}, "run_times": {"this_property": ["r²SCAN single point with band energies, 11 runs (8 atoms, 1,920 k-points, spin-polarised): from 33 s (bands at 540 k-points) to 74 s (bands at 389 k-points) on 16 vCPUs (Intel Xeon), summing to 9.6 min.", "BoltzTraP2, band interpolation and Boltzmann transport, 4 runs (8 atoms, 16 bands): from 7 s (124 irreducible k-points) to 31 s (2,160 irreducible k-points) on 4 vCPUs (AMD EPYC), summing to 57 s.", "Together these used 2.6 vCPU-hours."]}}